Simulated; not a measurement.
{"material": "amorphous Si₆₁Y₃₉ oxynitride with 20% N", "nominal_atomic_percent": {"N": 12.43, "O": 49.71, "Si": 23.1, "Y": 14.77}, "how_its_cells_were_made": "The learned potential PET-MAD-S 1.6 cooled 6 melts of about 102 atoms (starting temperature 3900 to 4300 K) at 85 to 94 K/ps, with its pressure corrected to DFT's, to 45% of their starting temperature, and then to 300 K in a few ps. VASP, in r²SCAN+rVV10 without spin, then relaxed each glass's atoms and volume at 0 K. Springs kept the hot anions from pairing. So fast a quench leaves more disorder than a real glass has, and the composition may really crystallise or unmix.", "cell": "Number 2 of 6. One cell's values scatter about the glass's.", "atoms_in_the_cell": {"N": 13, "O": 51, "Si": 24, "Y": 15}, "structure": {"method": "A learned potential's quench, last relaxed in r²SCAN+rVV10 by our DFT code.", "cubic_cell_side_angstrom": 11.013, "positions_angstrom": {"N": [[8.69, 4.52, 2.11], [1.69, 6.05, 7.61], [8.83, 7.3, 4.92], [5.55, 2.71, 7.6], [4.43, 2.06, 5.17], [10.32, 2.78, 9.54], [5.67, 7.75, 9.17], [9.25, 7.35, 1.98], [1.31, 3.53, 6.38], [9.71, 4.11, 7.34], [4.51, 1.45, 1.26], [4.21, 9.94, 10.42], [7.25, 10.3, 1.22]], "O": [[10.98, 10.74, 7.04], [10.16, 7.89, 7.02], [3.19, 7.46, 10.93], [9.34, 8.47, 10.54], [2.36, 10.77, 5.88], [8.77, 1.4, 7.62], [10.94, 0.08, 9.93], [8.32, 9.61, 6.64], [7.69, 10.16, 9.41], [3.57, 1.58, 9.79], [3.9, 7.73, 4.41], [0.19, 5.45, 2.35], [6.1, 0.85, 10.18], [5.08, 3.89, 9.93], [5.45, 7.3, 6.4], [0.06, 9.75, 4.68], [8.77, 1.02, 10.93], [10.24, 2.35, 5.12], [6.14, 4.21, 5.3], [10.11, 5.71, 10.97], [3.2, 8.54, 8.26], [5.07, 10.48, 4.51], [5.66, 4.04, 2.21], [7.69, 3.33, 9.09], [0.72, 8.34, 8.91], [5.09, 10.11, 7.77], [9.96, 9.93, 1.77], [2.93, 3.84, 0.2], [6.27, 1.52, 3.24], [2.0, 0.08, 0.8], [0.7, 8.54, 0.77], [1.47, 7.9, 3.37], [3.72, 6.11, 2.53], [7.79, 7.25, 7.62], [6.71, 7.28, 3.25], [3.83, 4.52, 6.33], [7.1, 2.68, 1.0], [6.95, 0.85, 5.63], [2.66, 3.85, 8.65], [1.3, 3.32, 3.3], [10.95, 1.96, 1.02], [10.67, 4.86, 4.78], [6.19, 5.34, 8.14], [1.61, 8.47, 6.38], [2.0, 5.76, 4.36], [8.94, 0.78, 3.21], [1.76, 0.85, 3.34], [8.05, 9.4, 3.48], [6.76, 5.53, 0.39], [3.59, 9.22, 2.02], [5.5, 7.96, 0.94]], "Si": [[9.77, 5.7, 1.54], [2.4, 4.56, 7.15], [0.88, 4.8, 3.67], [0.95, 10.01, 6.01], [3.55, 3.23, 9.84], [10.13, 8.49, 0.93], [9.12, 2.86, 8.33], [4.56, 0.68, 10.78], [4.04, 8.62, 0.6], [10.68, 3.67, 6.05], [8.64, 8.01, 6.44], [6.2, 6.91, 7.79], [7.2, 4.29, 1.37], [4.66, 9.06, 8.95], [5.05, 3.34, 6.12], [2.78, 6.99, 3.49], [5.65, 1.02, 4.66], [1.77, 7.68, 7.89], [8.53, 10.5, 2.33], [7.49, 0.07, 10.74], [8.27, 7.72, 3.42], [6.2, 3.82, 8.65], [5.77, 2.32, 1.92], [10.32, 1.47, 10.58]], "Y": [[7.31, 7.64, 10.74], [9.77, 9.63, 8.59], [5.72, 9.3, 2.77], [9.91, 2.67, 2.82], [0.02, 4.86, 9.16], [0.08, 7.22, 5.15], [4.01, 9.22, 6.01], [5.43, 5.98, 4.52], [2.19, 2.02, 1.55], [9.18, 0.38, 5.54], [2.22, 1.87, 5.11], [1.69, 9.8, 10.23], [1.33, 9.95, 2.55], [6.66, 0.69, 7.82], [4.41, 5.64, 0.54]]}}, "density": {"method": "The volume that VASP's r²SCAN+rVV10 gave after the learned potential's quench.", "known_error": "It was 4% from the measured density (root mean square) in 45 oxide glasses and dense films.", "g_per_cm3": 3.74}, "thermal_conductivity": {"method": "Calculated by the harmonic theory of Allen and Feldman, in r²SCAN+rVV10 without spin, by our plane-wave PAW DFT code. That relaxed the cell's atoms again at its volume, to 0.003 eV/Å, and found its force constants by perturbation theory, at 500 eV and Γ. They were interpolated to 4×4×4 wavevectors, with the long-ranged forces of the Born charges. A mode's diffusivity sums its couplings to the others by the heat flux, and we gave that sum's delta function a Gaussian's standard deviation of 1.3 meV, which is four spacings of the lower half of the modes. The modes have Bose–Einstein statistics, and the structure is frozen at every temperature. Anharmonicity, the long free paths of sound waves, any electrons' heat and a film's interfaces are left out.", "known_error": "It usually reads low, and it failed its check on films. For about 55 bulk oxide glasses at room temperature, it gave a median 0.8 of the measured value, and 0.65 to 1.1 for eight in ten. About a quarter of those were measured as diffusivities, which we multiplied by our own heat capacities. For 19 oxide and nitride films the median was 0.8 too, but that range was 0.5 to 1.6, and it predicted the changes between one laboratory's films no better than assuming none. In–Zn and In–Ga–Zn oxides read 0.45 to 0.75, and no oxide of Hf or Zr could be checked. Other temperatures are nearly unchecked, and the cold values can be much lower still, as Si₃N₄'s was at 100 K.", "at_300_k_w_per_m_k": 0.824, "along_x_y_and_z_at_300_k_w_per_m_k": [0.769, 0.859, 0.842], "by_temperature_w_per_m_k": {"100 K": 0.426, "150 K": 0.581, "200 K": 0.689, "250 K": 0.766, "300 K": 0.824, "400 K": 0.901, "500 K": 0.948, "600 K": 0.978}}, "dielectric_response": {"method": "Perturbation theory in r²SCAN+rVV10 by our DFT code, on a shifted 2×2×2 mesh, with the ions' part from the harmonic modes at Γ. One soft mode can dominate that part in a cell.", "known_error": "These weren't themselves checked against measurements. In 356 oxide cells both constants were a median 2% above those of a method in VASP, whose static constant erred by about 25% against measured oxides. That one was 1.6 to 1.8 times too high for five of nine films with much La or Zr, and only 0.4 to 0.6 of the four highest measured constants, those of Nb₂O₅, SrTa₂O₆, LaLuO₃ and a bismuth borate.", "electronic_dielectric_constant": 3.28, "static_dielectric_constant": 10.5, "mean_born_charges_e": {"N": -2.3, "O": -2.01, "Si": 3.21, "Y": 3.7}}, "run_times": ["r²SCAN+rVV10 relaxation, perturbation theory with a field and Allen–Feldman sums in our DFT code (103 atoms): 530 s on 16 vCPUs (AMD EPYC)."]}